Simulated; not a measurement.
{"formula": "FeGe(OH)6", "space_group": "P-1", "property": "a first look at the mean thermal expansion and, from orthorhombic up, each axis's", "method": {"name": "quasi-harmonic phonons in a learned potential, starting from the crystal as relaxed in r²SCAN", "program": "the learned potential PET-OMat", "settings": {"potential": "PET-OMat"}, "run_in": "PET-OMat", "by_quantity": ["bulk modulus: PET-OMat, Reuss's bound at 300 K, on a structure that the potential relaxed and DFT didn't", "Grüneisen parameter: PET-OMat, quasi-harmonic to first order, on a structure that the potential relaxed and DFT didn't, at 300 K", "heat capacity: PET-OMat, quasi-harmonic to first order, at constant pressure, on a structure that the potential relaxed and DFT didn't, at 300 K", "linear thermal expansion: PET-OMat, quasi-harmonic to first order, on a structure that the potential relaxed and DFT didn't, at 300 K; a mean over directions", "mean linear thermal expansion: PET-OMat, quasi-harmonic to first order, on a structure that the potential relaxed and DFT didn't; a mean over directions"], "in_general": "The potential, not DFT, relaxes the crystal, whose phonons are calculated with it pulled and pushed. Grüneisen's relation gives the expansion, at the volume of 0 K. A potential's phonons can change erratically with strain. Which axis expands most is often wrong. The potential gives the forces and stresses. Our own scripts relax the crystal and take its compliance and force constants by finite differences, phonopy interpolates those, and the scripts sum over the modes.", "caveats": ["This first-order formula was chosen here over the full quasi-harmonic one because it matched measured expansions better, and this crystal may have been among those compared.", "The real crystal is in P4₂/n, with its H disordered. This is an ordered model of it."]}, "values": {"mean_linear_thermal_expansion_at_300_K_by_a_learned_potential_in_10⁻⁶/K": 15.5, "mean_linear_thermal_expansion_from_300_to_1000_K_by_a_learned_potential_in_10⁻⁶/K": 20.1, "mean_Grüneisen_parameter_at_300_K_by_a_learned_potential": 1.21, "thermal_pressure_coefficient_at_300_K_by_a_learned_potential_in_MPa/K": 3.32, "Reuss_bulk_modulus_at_300_K_by_a_learned_potential_in_GPa": "68.7 (and 74.6 at 0 K without vibrations)", "heat_capacity_at_constant_pressure_at_300_K_by_a_learned_potential_in_J/(K·mol_of_atoms)": 13.2, "thermal_expansion_along_a_at_300_K_by_a_learned_potential_in_10⁻⁶/K": null, "thermal_expansion_along_b_at_300_K_by_a_learned_potential_in_10⁻⁶/K": null, "thermal_expansion_along_c_at_300_K_by_a_learned_potential_in_10⁻⁶/K": null}, "structure": {"cell": {"a": 7.435, "b": 7.523, "c": 7.543, "alpha": 90.16, "beta": 90.34, "gamma": 90.14}, "sites": [["Fe", "1a", 0, 0, 0], ["Fe", "1e", 0.5, 0.5, 0], ["Fe", "1f", 0.5, 0, 0.5], ["Fe", "1g", 0, 0.5, 0.5], ["Ge", "1b", 0, 0, 0.5], ["Ge", "1c", 0, 0.5, 0], ["Ge", "1d", 0.5, 0, 0], ["Ge", "1h", 0.5, 0.5, 0.5], ["O", "2i", 0.0566, 0.4268, 0.7677], ["O", "2i", 0.072, 0.0725, 0.7307], ["O", "2i", 0.0821, 0.7341, 0.939], ["O", "2i", 0.0853, 0.7666, 0.5516], ["O", "2i", 0.233, 0.0642, 0.4196], ["O", "2i", 0.2359, 0.4363, 0.0754], ["O", "2i", 0.2646, 0.0806, 0.0587], ["O", "2i", 0.267, 0.4226, 0.4302], ["O", "2i", 0.4142, 0.5538, 0.7324], ["O", "2i", 0.4193, 0.9428, 0.7654], ["O", "2i", 0.4306, 0.7688, 0.071], ["O", "2i", 0.4382, 0.7329, 0.4303], ["H", "2i", 0.0638, 0.2954, 0.7596], ["H", "2i", 0.0929, 0.7382, 0.8097], ["H", "2i", 0.1982, 0.0348, 0.7414], ["H", "2i", 0.21, 0.7615, 0.5097], ["H", "2i", 0.2384, 0.058, 0.2893], ["H", "2i", 0.24, 0.4401, 0.2066], ["H", "2i", 0.2606, 0.2123, 0.0564], ["H", "2i", 0.2624, 0.2921, 0.4376], ["H", "2i", 0.29, 0.5108, 0.7355], ["H", "2i", 0.3026, 0.7584, 0.0373], ["H", "2i", 0.4069, 0.8133, 0.7607], ["H", "2i", 0.435, 0.7373, 0.3002]], "relaxed_in": "r²SCAN", "starting_structure": "one from the Crystallography Open Database (Ross et al., American Mineralogist, 1988), to which we added H by geometry"}, "notes_on_the_results": {"notes": ["Thermal expansion, quasi-harmonic to first order, in the learned potential PET-OMat, which learned PBE. The potential itself relaxed the crystal, to 7.78 Å³ per atom, and every value here is for that structure, which DFT didn't relax. The phonons are on a dense mesh, with the crystal pulled and pushed a little. This tool gives the axes only where the symmetry is clearly orthorhombic or higher. It leaves out electrons, spins, defects, melting and other changes of phase, and any anharmonicity beyond the modes' shift with strain. PET-OMat learned the oxides and fluorides of Fe with a Hubbard U. PET-OMat takes no spins as input, and learned mostly from parallel ones.", "At 300 K the mean linear coefficient is 15.5 × 10⁻⁶/K. The mean coefficient is 5.4 at 100 K, 11.7 at 200 K, 17.9 at 400 K, 19.4 at 500 K, 21.1 at 700 K and 21.9 at 1000 K, and averages 20.1 from 300 to 1000 K. The modes and the stiffness are kept as at 0 K, so a real crystal's coefficient usually rises further when hot.", "At 300 K the coefficient is the mean Grüneisen parameter, 1.21, times the heat capacity, 2.74 J/(K cm³), over three times the bulk modulus, 71.4 GPa by Reuss's bound, all at the volume that zero-point motion gives at 0 K. The first two multiply to the thermal pressure coefficient, by which the pressure rises at fixed volume: 3.32 MPa/K.", "The lowest third of the modes, at 223 cm⁻¹ on average and with 61% of their kinetic energy on O, have a Grüneisen parameter of 1.23, and add 9.1 × 10⁻⁶/K to the mean coefficient. For the middle third (555 cm⁻¹ on average, 31% on H, which may mix unlike modes) those are 1.23 and 5.9, and for the highest (2023 cm⁻¹, 95% on H) 0.84 and 0.5.", "Zero-point motion changes the static crystal's volume by +0.87%, and warming to 300 K by a further +0.74%. That takes the bulk modulus from the static crystal's 74.6 GPa to 68.7. The heat capacity at 300 K is 13.0 J/(K·mol of atoms) at constant volume, and 13.2 at constant pressure."]}, "run_times": {"this_calculation": ["The learned potential PET-OMat, relaxation (56 atoms): 31 s on 4 vCPUs (Intel Xeon).", "The learned potential PET-OMat, relaxation, and quasi-harmonic phonons in supercells (56-atom unit cell): 5.9 min on 16 vCPUs (AMD EPYC).", "Together these used 96 vCPU-minutes."]}}